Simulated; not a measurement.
{"formula": "Fe2PdO5", "space_group": "C2/c", "property": "phonon spectrum", "method": {"name": "harmonic phonons by finite displacements in r²SCAN+U", "program": "The DFT code for the forces and phonopy 4.13 for the interpolation, with our own scripts for the force constants and sums", "known_error": "In our tests of r²SCAN on magnetic insulators, mostly with a U, the highest optical frequency at Γ, without any longitudinal shift, was typically 1% from the measured one and at worst 35% (17 crystals), and the entropy, which lacks the spins' part, up to 22% too low (4)."}, "notes": ["The force constants are from frozen waves at 6 distinct wavevectors, on a superlattice that is at least 10 Å across.", "The LO–TO splitting is from Born charges and ε∞ found by perturbation theory with PBEsol+U, on the crystal as relaxed in PBEsol+U, with a U of 3.5 eV on Fe, so the longitudinal modes and the highest frequency are less sure than the rest.", "The optical frequencies at Γ are without the shift of the longitudinal modes.", "The sums over the modes are given whether or not the crystal survives to each temperature, and leave out anharmonicity, thermal expansion and the spins' part.", "An instability between the calculated wavevectors could be missed, as could a weak one to a uniform strain.", "The Debye temperature is that of a Debye spectrum with the same mean frequency, and can lie far from the usual one, which rests on the sound waves.", "The dispersion's lines are in the reciprocal axes of the conventional cell, and run from Γ up to the wave that doubles the primitive cell. A point with * is interpolated, which is least sure for the lowest branches, and can make a real mode imaginary. At ζ = 0 the longitudinal modes have their shift for that direction.", "Wavevectors q are in the reciprocal axes of the conventional cell.", "The remaining notes are on the crystal's structure and ground state.", "In our tests on oxides, the gap in r²SCAN with a U missed measured ones by 0.5 eV on average, and was about as often too wide as too narrow.", "r²SCAN+U can choose the wrong magnetic order, or give one to a crystal that really has none."], "values": {"has_imaginary_modes": false, "highest_frequency_cm-1": 714, "optical_frequencies_at_gamma_cm-1": [142, 151, 159, 167, 184, 189, 193, 204, 240, 243, 247, 252, 267, 272, 279, 295, 297, 298, 313, 317, 327, 362, 372, 375, 386, 472, 479, 485, 486, 523, 532, 535, 546, 549, 555, 569, 582, 583, 605, 608, 614, 647, 657, 667, 669], "highest_longitudinal_frequency_at_gamma_cm-1": 713, "frequencies_at_zone_boundary_cm-1": {"q = (1, 0, 0)": [76, 104, 111, 141, 142, 162, 174, 180, 181, 219, 232, 234, 234, 242, 244, 249, 261, 289, 289, 294, 309, 309, 328, 334, 349, 349, 384, 384, 472, 483, 487, 503, 525, 526, 538, 549, 557, 560, 570, 579, 588, 600, 616, 621, 646, 650, 677, 705], "q = (0, 0, 1/2)": [93, 93, 95, 95, 160, 160, 174, 174, 185, 185, 225, 225, 239, 239, 260, 260, 281, 281, 287, 287, 310, 310, 341, 341, 358, 358, 372, 372, 457, 457, 514, 514, 524, 524, 528, 528, 572, 572, 575, 575, 611, 611, 622, 622, 649, 649, 679, 679], "q = (1, 0, 1/2)": [110, 110, 120, 120, 152, 152, 187, 187, 206, 206, 227, 227, 233, 233, 261, 261, 265, 265, 298, 298, 315, 315, 330, 330, 336, 336, 380, 380, 457, 457, 504, 504, 517, 517, 543, 543, 555, 555, 581, 581, 594, 594, 629, 629, 646, 646, 694, 694], "q = (1/2, 1/2, 0)": [112, 117, 130, 138, 145, 158, 170, 172, 185, 192, 193, 210, 220, 233, 234, 246, 280, 283, 300, 306, 313, 324, 328, 337, 348, 353, 391, 398, 450, 454, 478, 498, 523, 526, 540, 549, 555, 562, 582, 584, 598, 599, 615, 627, 659, 662, 664, 692], "q = (1/2, 1/2, 1/2)": [128, 129, 135, 138, 154, 155, 167, 178, 187, 190, 206, 209, 219, 225, 246, 252, 253, 282, 297, 302, 313, 316, 326, 338, 348, 354, 385, 393, 440, 443, 495, 498, 514, 521, 535, 538, 558, 561, 576, 577, 598, 603, 627, 641, 654, 666, 672, 680]}, "dispersion_cm-1": {"(ζ, 0, 0)": {"ζ = 0": [0, 0, 0, 142, 151, 163, 167, 184, 189, 193, 204, 240, 246, 252, 267, 272, 273, 279, 295, 298, 301, 313, 317, 335, 362, 372, 375, 388, 472, 479, 486, 496, 523, 532, 536, 546, 549, 569, 582, 582, 583, 605, 614, 617, 647, 657, 669, 714], "ζ = 1/2*": [56, 64, 117, 128, 140, 161, 165, 190, 193, 200, 214, 234, 235, 242, 252, 269, 276, 284, 287, 298, 307, 314, 328, 333, 341, 360, 383, 388, 470, 481, 492, 496, 523, 529, 543, 546, 549, 564, 571, 574, 593, 601, 617, 625, 648, 649, 672, 711], "ζ = 1": [76, 104, 111, 141, 142, 162, 174, 180, 181, 219, 232, 234, 234, 242, 244, 249, 261, 289, 289, 294, 309, 309, 328, 334, 349, 349, 384, 384, 472, 483, 487, 503, 525, 526, 538, 549, 557, 560, 570, 579, 588, 600, 616, 621, 646, 650, 677, 705]}, "(0, ζ, 0)": {"ζ = 0": [0, 0, 0, 142, 151, 159, 168, 184, 189, 193, 205, 242, 243, 247, 252, 272, 272, 291, 295, 297, 298, 317, 321, 327, 366, 372, 375, 386, 472, 479, 485, 501, 523, 535, 544, 546, 555, 569, 580, 582, 583, 605, 608, 647, 650, 662, 667, 669], "ζ = 1/2*": [102, 113, 124, 139, 155, 162, 162, 172, 175, 194, 206, 207, 217, 243, 246, 253, 257, 272, 301, 307, 308, 321, 334, 344, 347, 355, 395, 396, 450, 451, 478, 497, 519, 531, 534, 547, 559, 563, 578, 582, 596, 600, 622, 630, 660, 667, 667, 683], "ζ = 1": [76, 104, 111, 141, 142, 162, 174, 180, 181, 219, 232, 234, 234, 242, 244, 249, 261, 289, 289, 294, 309, 309, 328, 334, 349, 349, 384, 384, 472, 483, 487, 503, 525, 526, 538, 549, 557, 560, 570, 579, 588, 600, 616, 621, 646, 650, 677, 705]}, "(0, 0, ζ)": {"ζ = 0": [0, 0, 0, 142, 151, 159, 167, 184, 189, 204, 204, 240, 245, 249, 252, 267, 272, 279, 295, 298, 301, 313, 317, 337, 362, 372, 375, 387, 472, 479, 486, 506, 523, 532, 546, 549, 555, 569, 577, 582, 583, 605, 614, 621, 647, 657, 669, 674], "ζ = 1/4*": [49, 49, 92, 130, 130, 156, 172, 183, 192, 200, 217, 228, 243, 251, 256, 265, 269, 274, 292, 300, 305, 309, 330, 339, 357, 369, 370, 383, 458, 469, 501, 511, 522, 528, 537, 539, 562, 570, 575, 584, 596, 608, 618, 623, 647, 653, 676, 676], "ζ = 1/2": [93, 93, 95, 95, 160, 160, 174, 174, 185, 185, 225, 225, 239, 239, 260, 260, 281, 281, 287, 287, 310, 310, 341, 341, 358, 358, 372, 372, 457, 457, 514, 514, 524, 524, 528, 528, 572, 572, 575, 575, 611, 611, 622, 622, 649, 649, 679, 679]}}, "density_of_states": {"bin_width_cm-1": 40, "percent_of_modes": [0, 1, 3, 8, 8, 9, 8, 9, 8, 5, 0, 4, 6, 9, 8, 6, 6, 2]}, "mean_frequency_cm-1": 380, "mean_frequency_by_element_cm-1": {"Fe": 248, "Pd": 264, "O": 456}, "debye_temperature_of_the_mean_frequency_K": 728, "widest_gap_cm-1": 42, "branch_groups": [{"branches": 28, "range_cm-1": [0, 398], "kinetic_energy_percent": {"O": 42, "Fe": 40, "Pd": 18}}, {"branches": 20, "range_cm-1": [440, 714], "kinetic_energy_percent": {"O": 92}}], "zero_point_energy_meV_per_atom": 70.6, "vibrational_free_energy_meV_per_atom": {"50 K": 71, "100 K": 70, "200 K": 63, "298 K": 49, "600 K": -29, "1000 K": -188}, "vibrational_entropy_J_per_K_mol_atoms": {"50 K": 0.6, "100 K": 3.3, "200 K": 10.3, "298 K": 16.9, "600 K": 31.7, "1000 K": 43.8}, "isochoric_heat_capacity_J_per_K_mol_atoms": {"50 K": 1.8, "100 K": 6.5, "200 K": 14.3, "298 K": 18.6, "600 K": 23.0, "1000 K": 24.2}, "isochoric_specific_heat_at_298_K_J_per_g_K": 0.499, "mean_on_site_force_constant_N_per_m": {"Fe": 248, "Pd": 569, "O": 221}, "rms_displacement_along_one_axis_at_298_K_Å": {"Fe": 0.066, "Pd": 0.052, "O": 0.075}, "rms_displacement_along_one_axis_at_0_K_Å": {"Fe": 0.039, "Pd": 0.029, "O": 0.054}, "rms_displacement_by_axis_at_298_K_Å": {"Fe": {"a": 0.064, "b": 0.067, "c": 0.067}, "Pd": {"a": 0.055, "b": 0.049, "c": 0.051}, "O": {"a": 0.079, "b": 0.07, "c": 0.077}}}, "structure": {"cell": {"a": 10.196, "b": 5.107, "c": 6.991, "beta": 111.29}, "sites": [["Fe", "8f", 0.1363, 0.4888, 0.2291], ["Pd", "4a", 0, 0, 0], ["O", "4e", 0, 0.8035, 0.25], ["O", "8f", 0.0824, 0.3408, 0.4529], ["O", "8f", 0.1876, 0.1559, 0.151]], "relaxed_in": "r²SCAN+U (U = 2.5 eV on Fe)", "starting_structure": "a calculated one from the Open Quantum Materials Database"}, "ground_state": {"method": "r²SCAN+U", "program": "dft", "energy_above_hull_meV_per_atom": 4, "magnetic_order": "antiferromagnetic"}, "notes_on_the_results": {"notes": ["The zone's boundary is listed only where a wave doubles the cell. The softest mode there has 47% of its kinetic energy on Fe, 34% on Pd and 19% on O, and moves the atoms mostly along c. Fe moves furthest.", "The forces are those of its calculated antiferromagnetic order at 0 K."]}, "run_times": {"this_property": ["r²SCAN+U single point, 119 runs (spin-polarised): from 71 s (32 atoms, 168 k-points) to 14 min (64 atoms, 84 k-points) on 16 vCPUs, summing to 9.9 h.", "PBEsol+U single point (32 atoms, 36 k-points, spin-polarised): 22 s on 4 vCPUs (AMD EPYC).", "PBEsol+U single point, 2 runs (32 atoms, spin-polarised): 33 s (120 k-points) and 72 s (144 k-points) on 16 vCPUs (Intel Xeon).", "PBEsol+U relaxation (32 atoms, 60 k-points, spin-polarised, 5 steps): 35 s on 16 vCPUs (Intel Xeon).", "PBEsol+U single point with band energies, 3 runs (32 atoms, 120 k-points, spin-polarised): from 24 s (bands at 30 k-points) to 3.1 min (bands at 126 k-points) on 16 vCPUs, summing to 4.2 min.", "PBEsol+U DFPT permittivity and Born charges with their ground state (32 atoms, 120 k-points, further k-points of its own for the field's response, spin-polarised): 7.3 min on 16 vCPUs (Intel Xeon).", "phonopy, phonon spectrum and thermal properties from given force constants (16 atoms): 10 s on 4 vCPUs (AMD EPYC).", "phonopy, phonon density of states from given force constants (16 atoms): 6 s on 4 vCPUs (AMD EPYC).", "phonopy, phonon dispersion from given force constants (16 atoms): 2 s on 4 vCPUs (AMD EPYC).", "Together these used 162 vCPU-hours."]}}